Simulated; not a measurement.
{"formula": "LaCuOSe", "space_group": "P4/nmm", "property": "relaxed structure and ground state", "method": {"name": "PBEsol", "program": "dft", "in_general": "The crystal is relaxed with density functional theory in a plane-wave PAW code, using PBEsol, a GGA functional, with spin. DFT starts from a learned potential's guess (PET-MAD or PET-OMat) where that lies near the starting structure, and from the starting structure too where the guess goes far. A few collinear magnetic orders are tried wherever a moment survives, and the relaxation keeps the starting symmetry unless such an order lowers it. All this is at 0 K, for perfectly ordered crystals, without zero-point energy, spin–orbit coupling, a Hubbard U or long-range dispersion forces."}, "values": {"volume_Å3_per_atom": 17.42, "density_g_per_cm3": 7.09, "formation_energy_eV_per_atom": -2.045, "band_gap_eV": 1.42, "least_direct_gap_eV": 1.42, "magnetic_order": "none"}, "structure": {"origin_choice": 2, "cell": {"a": 4.016, "c": 8.64}, "sites": [["La", "2c", 0.25, 0.25, 0.3573], ["Cu", "2a", 0.75, 0.25, 0], ["O", "2b", 0.75, 0.25, 0.5], ["Se", "2c", 0.25, 0.25, 0.8315]], "relaxed_in": "PBEsol", "starting_structure": "a measured one from the Crystallography Open Database", "before_relaxation": {"space_group": "P4/nmm", "origin_choice": 2, "cell": {"a": 4.067, "c": 8.798}, "sites": [["La", "2c", 0.25, 0.25, 0.3602], ["Cu", "2a", 0.75, 0.25, 0], ["O", "2b", 0.75, 0.25, 0.5], ["Se", "2c", 0.25, 0.25, 0.8302]]}}, "measured": ["Measured at an unlisted temperature: a = 4.067 Å and c = 8.798 Å (Ueda and Hosono, Thin Solid Films 411, 115, 2002; COD 1532344). The relaxed volume is 4.2% smaller. In the measured cell, the relaxed fractional coordinates put every atom within 0.03 Å of its measured place."], "notes_on_the_results": {"notes": ["Relaxed LaCuOSe: space group P4/nmm, 8 atoms in the primitive cell, 17.42 Å³ per atom, 7.09 g/cm³", "Neighbours: La has 4 O at 2.36 Å and 4 Se at 3.27 Å [1 more Se at 4.10 Å]. Cu has 4 Se at 2.48 Å and 4 Cu at 2.84 Å [CuSe₄ tetrahedron]. O has 4 La at 2.36 Å. Se has 4 Cu at 2.48 Å and 4 La at 3.27 Å. The shortest La–Cu distance is 3.68 Å and La–La 3.76 Å.", "Formation energy: −2.045 eV per atom, from double hcp La (space group P6_3/mmc), fcc Cu (space group Fm-3m), O₂ molecules and trigonal Se (space group P3_121).", "Magnetism: no moments survive from a start with parallel spins.", "Band gap (PBEsol): 1.42 eV, direct, at Γ."]}, "run_times": {"this_calculation": ["PBEsol single point, 2 runs (8 atoms): 7 s (64 k-points, spin-polarised) and 7 s (294 k-points) on 4 vCPUs (AMD EPYC).", "PBEsol relaxation (8 atoms, 64 k-points, 6 steps): 9 s on 4 vCPUs (AMD EPYC).", "PBEsol single point with band energies, 2 runs (8 atoms, 64 k-points): 5 s (bands at 3 k-points) and 6 s (bands at 63 k-points) on 4 vCPUs (AMD EPYC).", "Together these used 2.3 vCPU-minutes."]}}